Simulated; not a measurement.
{"formula": "CoMnO3", "space_group": "R-3", "property": "surface energy and band edges", "of": {"face": "(0 1 -1 2)", "terminations": ["O, with O at 0.17 Å and Co at 0.39 Å beneath it as cut", "O, with O at 0.17 Å and Co at 0.39 Å beneath it as cut"]}, "method": {"name": "r²SCAN+U (U = 2.3 eV on Co and 1.7 eV on Mn) on a slab, with HSE06 for the band edges that are marked so", "program": "dft", "known_error": "Magnets with a gap are untested, and on ten faces of other crystals ionisation energies were on average 0.8 eV too low in r²SCAN and 0.4 eV off in HSE06, and up to 1.7 and 1.1 too low. No slab in those tests had a U."}, "notes": ["The slab was started in the crystal's magnetic order, and no other was tried at the face.", "The band edges are the crystal's own, and leave out the face's states in the gap, which either side may hold.", "The moments are sizes, for each element's outermost atoms, however deep those lie. Each is within a sphere whose radius is about 0.4 of its atom's shortest bond, so a change in that bond at the face changes the value by that alone.", "The cut breaks 7.5 Co–O (1.99 Å) and 7.5 Mn–O (1.89 Å) bonds per nm², for the two new faces together.", "The slab's two sides end in the same planes, but their atoms may lie differently, so its energy and stress are their means, and any pair of numbers has one for each.", "The slab is bare and stoichiometric. A learned potential (PET-OMat) chose its cut and starting positions, from which r²SCAN+U relaxed it, with its middle held. A reconstruction may have been missed.", "The remaining notes are on the crystal's structure and ground state.", "In our tests on oxides, the gap in r²SCAN with a U missed measured ones by 0.5 eV on average, and was about as often too wide as too narrow.", "r²SCAN+U can choose the wrong magnetic order, or give one to a crystal that really has none."], "caution": "Some of these results are doubtful; see the notes after them.", "values": {"mean_surface_energy_J_per_m2": 1.43, "ionisation_energy_eV": [6.11, 5.91], "electron_affinity_eV": [4.6, 4.41], "ionisation_energy_hse06_eV": [6.5, 6.25], "electron_affinity_hse06_eV": [4.18, 3.93], "empty_surface_states_below_conduction_bottom_eV": 0.59, "mean_tensile_surface_stress_averaged_over_directions_N_per_m": 1.5, "outer_atoms_move_out_from_slab_middle_A": [{"O": -0.03}, {"O": 0.01}], "moment_within_spheres_of_topmost_atoms_μB": [{"Co": 2.5, "Mn": 2.57}, {"Co": 2.72, "Mn": 3.18}], "their_moment_within_spheres_in_the_crystal_μB": [{"Co": 2.55, "Mn": 2.58}, {"Co": 2.55, "Mn": 2.58}]}, "structure": {"cell": {"a": 4.942, "c": 13.746}, "sites": [["Co", "6c", 0, 0, 0.139], ["Mn", "6c", 0, 0, 0.3421], ["O", "18f", 0.0167, 0.3729, 0.9229]], "relaxed_in": "r²SCAN+U (U = 2.3 eV on Co and 1.7 eV on Mn)", "starting_structure": "a calculated one from the Materials Project", "slab": {"atoms": 50, "thickness_A": 18.2, "surface_cell": {"a": 4.94, "b": 5.4, "gamma": 90.0}}}, "ground_state": {"method": "r²SCAN+U", "program": "dft", "energy_above_hull_meV_per_atom": 0, "magnetic_order": "ferrimagnetic"}, "notes_on_the_results": {"notes": ["In HSE06 the crystal and the slab may have their open shells in different states, so its band edges are less sure.", "In the slab's middle, the orbitals that have a U started from the crystal's own filling. Near its faces they went on from a thinner slab's, which had started from that too. The free atoms were slightly shaken. Some or all of the outer Co and Mn ions ended in another filling than the crystal's. The outer ions' other fillings weren't searched, and one may lie lower."]}, "run_times": {"this_property": ["The learned potential PET-OMat, first guess at the structure, which DFT may not use (10 atoms): 8 s on 4 vCPUs (AMD EPYC).", "The learned potential PET-OMat, screening and relaxations of candidate slabs, 3 runs (at most 96 atoms): from 70 s (1 face) to 5.1 min (14 faces) on 16 vCPUs (AMD EPYC), summing to 8.0 min.", "r²SCAN+U relaxation in a fixed cell, 10 runs (spin-polarised): from 19 s (10 atoms, 135 k-points, 5 steps) to 5.3 min (60 atoms, 12 k-points, cell with vacuum, 6 steps) on 16 vCPUs, summing to 19 min.", "r²SCAN+U single point, 4 runs (10 atoms, spin-polarised): from 16 s (135 k-points) to 45 s (360 k-points) on 4 vCPUs (AMD EPYC), summing to 98 s.", "r²SCAN+U single point, 9 runs (spin-polarised, cell with vacuum): from 19 s (30 atoms, 9 k-points) to 2.3 min (50 atoms, 36 k-points) on 16 vCPUs, summing to 9.7 min.", "r²SCAN+U single point with band energies, 3 runs (spin-polarised, cell with vacuum): from 2.8 min (50 atoms, 25 k-points, bands at 38 k-points) to 3.5 min (50 atoms, 36 k-points, bands at 38 k-points) on 16 vCPUs (AMD EPYC), summing to 9.3 min.", "r²SCAN+U single point with band energies (10 atoms, 81 k-points, bands at 1 k-point, spin-polarised): 8 s on 4 vCPUs (AMD EPYC).", "HSE06 single point with band energies (10 atoms, 81 k-points, bands at 3 k-points, spin-polarised): 25 s on 16 vCPUs (AMD EPYC).", "HSE06 single point, with its SCF unconverged, 2 runs (spin-polarised, cell with vacuum): 3.1 min (30 atoms, 9 k-points) and 6.3 min (40 atoms, 6 k-points) on 16 vCPUs (AMD EPYC).", "HSE06 single point, 3 runs (spin-polarised, cell with vacuum): from 20 min (30 atoms, 9 k-points) to 87 min (40 atoms, 6 k-points) on 16 vCPUs (AMD EPYC), summing to 2.4 h.", "Together these used 54 vCPU-hours.", "These runs were for 3 cuts of its faces together."]}}